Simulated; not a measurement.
{"formula": "Sc5Mg2Co2", "space_group": "Cmce", "property": "magnetic ground state among collinear orders", "method": {"name": "r²SCAN", "program": "dft", "known_error": "On metals of V to Ni other than oxides and halides in our tests, it told rightly whether a magnet has a net moment or is an antiferromagnet in 82 of 96, made strong magnets' net moments 14% too large on average, and gave moments to 13 of 22 that have no magnetic order. Its competing phases and elements may have used any of our builds. Put on one zero, their energies agreed within 0.13 meV per atom in nine of ten, but about one magnetic run in fifty ended in another state."}, "notes": ["The moments are spins alone, and a site's is that within a sphere whose radius is about 0.4 of its atom's shortest bond.", "A label such as Sc2 counts that element's sites, in the structure's order.", "r²SCAN puts the magnetic metals Cr, Fe and Co too low in energy beside many of their compounds, so one that has been made can seem unstable, most of all where that element is among its competing phases.", "Plain r²SCAN's moments in the antiferromagnetic metals that we tested were about right where the measured ones are large, but 1 to 2 μB too high where those are about 2 μB or less. Plain r²SCAN also gives moments, small or large, to many metals that have no magnetic order."], "caution": "Some of these results are doubtful; see the notes after them.", "values": {"magnetic_order": "antiferromagnetic", "kind_of_order_is_decided_in_this_method": false, "net_moment_μB_per_formula_unit": 0.0, "site_moments_μB": {"Sc2": [0.09, -0.09, 0.03, -0.03], "Co": [0.55, -0.55, 0.51, -0.51]}, "list_of_orders": [{"order": "the ground state's order (spins opposed in half of the Co–Co pairs at 3.83 Å and half at 8.51 Å)", "energy_meV_per_magnetic_atom": -1.9}, {"order": "parallel spins on Co (0.3 μB on Co)", "energy_meV_per_magnetic_atom": 0}, {"order": "spins opposed in none of the Co–Co pairs at 3.83 Å and all at 8.51 Å (0.2 μB on Co)", "energy_meV_per_magnetic_atom": 0.1}, {"order": "no moments", "energy_meV_per_magnetic_atom": 0.1}]}, "structure": {"cell": {"a": 16.601, "b": 6.755, "c": 6.718}, "sites": [["Sc", "4a", 0, 0, 0], ["Sc", "16g", 0.1096, 0.1949, 0.3094], ["Mg", "8d", 0.2348, 0, 0], ["Co", "8f", 0, 0.1143, 0.6114]], "relaxed_in": "r²SCAN", "starting_structure": "a calculated one from the Alexandria database"}, "ground_state": {"method": "r²SCAN", "program": "dft", "energy_above_hull_meV_per_atom": 129}, "notes_on_the_results": {"notes": ["By their coarse meshes of k-points, the list's energies can be several meV off.", "The magnetic order is undecided, since the lowest states are too close to rank with confidence. The values are for one of them. Spins are parallel out to 2.15 Å, and opposed in half of the Co–Co pairs at 3.83 Å and in half at 3.86 Å. The spins form alternating (111) layers, 1.0 to 2.5 Å apart. DFT often gives a metal weak moments that the real one lacks, so this one's may not be real.", "This is the lowest state found from 12 collinear starts. The list's distances and energies, per Co, are from rougher runs with fewer k-points, on the structure relaxed from parallel spins. With the full k-points, and relaxed only where that promised a gain, this state lies 2.4 meV per Co below the state whose large Co spins are parallel. Relaxing this order promised next to no gain, so its structure is the one to which the parallel start relaxed."]}}